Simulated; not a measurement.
{"property": "core-level binding energies and their shifts (XPS)", "surface": "amorphous Al₂O₃ with 7.2 OH per nm²", "species": "tBuCOOH (pivalic acid), adsorbed whole. 1 of its O is bonded to 1 Al of the surface. It donates 1 hydrogen bond and accepts 1 hydrogen bond.", "structure_from": "r²SCAN+rVV10 in our DFT code relaxed it, after a search with a learned potential. It's the lowest structure found in which the adsorbate stays whole, and its reactions, which may lead lower, weren't searched for. In that functional it lies at -1.56 eV from the clean slab and the free adsorbate.", "series": ["Core levels after adsorption of the carboxylic acids, RCOOH, on amorphous Al₂O₃ with 7.2 OH per nm², changing the group R", "Core levels after adsorption of tBuCOOH on hydroxylated amorphous oxides, changing the oxide"], "slab": "The slab was cut from a glass that the learned potential PET-MAD-S 1.6 quenched from the melt, and that r²SCAN+rVV10 relaxed to zero stress. Its lower part is held, and carries three split water molecules. That potential placed the water, and annealed the slab, and r²SCAN+rVV10 then chose among several forms. Here its cell has 36 Al, 63 O, 24 H and 5 C in all, on 1.11 nm², which makes 0.90 of the added species per nm². This is one patch of 1.1 nm² of one glass, whose sites differ from each other and from other patches'. The clean face is metastable, as a rearranged form of a slab of 111 atoms lies about 1.0 eV lower in r²SCAN+rVV10.", "definition": "A binding energy is the energy that takes one electron out of that atom's core shell, with the other electrons relaxed and the nuclei held, as in the main line of an X-ray photoelectron spectrum (XPS). It counts from the clean face's vacuum level, with the substrate's own lines held where they are on the clean face, as spectra are aligned in practice. A measured spectrum counts from the sample's Fermi level, and so lies several eV lower, so it's the distances between the lines here, the substrate's included, that compare with one. A shift is this line less the other, so that a positive one is a higher binding energy. Its initial-state part is the change in the depth of the shell's Kohn–Sham level without a hole, and its final-state part is the rest, which is negative where the hole is better screened. Satellites, multiplets and vibrations are left out.", "method": "Plane-wave PAW DFT in VASP 6.6.1, in r²SCAN, HSE06 and PBEsol, all on that one structure, with a cutoff of 450 eV, real-space projectors, Gaussian smearing of 0.05 eV, the Γ point, and the Coulomb kernel cut off across the vacuum. The PAW files are Al_GW, O, H and C. Each energy is the difference of two self-consistent total energies, with and without the hole (ΔSCF). The hole is spherical and has no spin, and the rest of the core is frozen. The runs have no spin. The electron leaves the slab. Our own classical correction turns the thin slab, with a hole in every cell, into a thick solid with one hole. It treats the hole as a charge in a layered dielectric (after Komsa and Pasquarello, Phys. Rev. Lett. 110, 095505, 2013), whose permittivity is the slab's own answer to a field in r²SCAN. With a hole the bands' fillings are held, with few or no empty bands, so VASP's warnings of too few bands and of their order are expected. The energy is minimised until a step gains under 3 meV, or for at most 16 steps (twice, if those still gain over 30), in PBEsol from the ground state's orbitals, and then in each other functional from the last one's. That aims at the state which grows out of the ground state, though where the hole pulls an empty level down, electrons can drift into it. Charges are Bader's, from critic2, and count the hole's own. They're only a rough guide to a shift, since a hole makes its atom's basin swell, and the border between two atoms of one element moves easily. So a species' gain of Bader electrons overstates what the hole draws from the slab, most of all where its atom is bonded to the surface. A bond here is a distance within about 0.4 Å of the sum of two covalent radii.", "scale": "The calculation gives only differences, so each functional is made to match one measured line of each element, which no shift depends on: O 1s at 539.9 eV in H2O gas (as given by Ozaki et al., 2016); C 1s at 290.84 eV in CH4 gas (as given by Wang and Chong, 2025); Al 2p3/2 at 72.7 eV from the Fermi level in aluminium (as given by Preobrajenski et al., 2021), with HSE06 made to match r²SCAN on AlCl3 gas instead. ", "known_errors": "Our lab check was on OH, water and small molecules on oxides, half of them on TiO₂. r²SCAN missed 14 measured shifts between two lines of one element in one sample by 0.30 eV on average, or 11% of their mean size (HSE06 by 0.31 eV and PBEsol by 0.29 eV), and by 1.1 at most, and had the right sign in 14 of the 14 of 0.2 eV or more. It missed 4 distances between lines of unlike elements by 0.34 eV on average, or 0.16% (HSE06 by 0.26 eV and PBEsol by 0.53 eV), and by 0.5 at most. That met our own marks. The scale of Al is set in a metallic crystal, and carries over to other materials less well. On such scales r²SCAN's binding energies of gases were off from measurements by -0.1 to +0.1 eV for Sn, -1.2 to -0.3 eV for Ti, -1.1 to -0.3 eV for Cr, +0.3 to +0.4 eV for Fe and +0.2 to +0.9 eV for Co (at most 0.3%), and no other element was tested. A distance between such a line and another element's has that error too, and shifts between like compounds should be surer. On the molecules by which we chose the PAW files, r²SCAN's shifts differed on average from those of all-electron PySCF, whose whole core relaxes, by 0.03 eV for O (2%; 8 molecules; 0.05 eV in the final-state part alone), 0.05 eV for C (1%; 10 molecules; 0.03 eV in the final-state part alone) and 0.15 eV for Al (6%; 6 molecules; 0.09 eV in the final-state part alone). In tests on a few insulators and semiconductors, a line moved by 0.03 eV on average and 0.16 at most with the holes twice as far apart, at the same coverage (21 holes, in PBEsol); by 0.03 eV on average and 0.10 at most with a thicker slab (9 holes, in PBEsol); by 0.01 eV on average and 0.08 at most with a finer k-mesh (15 holes, in PBEsol); by 0.03 eV on average and 0.13 at most with a cutoff of 600 eV and exact projectors (9 holes, in r²SCAN). Between our thin slabs of one compound, the distance of the substrate's own lines from each other varies by up to about 0.4 eV (0.7 in SrTiO₃). No shift of a surface species from a free molecule was checked against measurements, and such a one also has the error of the face's vacuum level. The lines are for this coverage, and include the field of the species in the other cells. In three PBEsol tests outside metals, a quarter of the coverage moved a line by 0.14 to 0.37 eV, or 14 to 27% of the species' change to the vacuum level. A line also depends on its structure: bonds 0.02 Å shorter moved one molecule's Hf 4f by 0.22 eV.", "substrate": {"about": "Its own lines are of a hole on one atom near the clean slab's middle, which is only 5 Å under its outermost atoms, moved by their initial-state shifts to the mean of that element's atoms there.", "binding_energy_eV": {"Al 2p3/2": {"r²SCAN": 79.2, "HSE06": 79.16, "PBEsol": 78.93}, "O 1s": {"r²SCAN": 536.03, "HSE06": 535.99, "PBEsol": 536.04}}, "standard_deviation_of_those_atoms'_levels_in_r²SCAN_eV": {"Al": 0.38, "O": 0.44}, "electronic_permittivity_in_the_slab's_middle_in_r²SCAN": 2.8, "change_of_the_vacuum_level_from_the_clean_face's_in_r²SCAN_eV": -0.61}, "lines": [{"line": "O 1s", "atom": "O1", "which_is": "O in tBuCOOH, bonded to C, and to Al of the surface", "atoms_like_it_with_itself": 1, "bond_lengths_ang": {"C": [1.24], "surface Al": [1.93]}, "height_over_the_clean_face's_outermost_heavy_atom_ang": -0.1, "binding_energy_eV": {"r²SCAN": 538.31, "HSE06": 538.33, "PBEsol": 538.29}, "shifts": [{"from": "the substrate's own line", "eV": {"r²SCAN": 2.28, "HSE06": 2.34, "PBEsol": 2.25}, "initial-state_part_in_r²SCAN_eV": 1.85, "final-state_part_in_r²SCAN_eV": 0.43}, {"from": "free tBuCOOH's O bonded to C", "eV": {"r²SCAN": 0.47, "HSE06": 0.49, "PBEsol": 0.38}, "initial-state_part_in_r²SCAN_eV": 1.54, "final-state_part_in_r²SCAN_eV": -1.07}], "in_r²SCAN": {"bader_charge_without_and_with_the_hole_e": [-1.3, -0.75], "species'_gain_of_bader_electrons_with_the_hole": 0.11, "correction_for_the_hole's_images_already_included_eV": 3.09}}, {"line": "C 1s", "atom": "C2", "which_is": "C in tBuCOOH, bonded to 2 O and C", "atoms_like_it_with_itself": 1, "bond_lengths_ang": {"O": [1.24, 1.31], "C": [1.51]}, "height_over_the_clean_face's_outermost_heavy_atom_ang": 0.6, "rerun": "So r²SCAN and HSE06 were run again from r²SCAN's own ground state, which stops sooner, with less of that transfer, and those are the values here. Where a transfer is real, the first value may be the better one. PBEsol's correction for the images takes the new dipole too. At first r²SCAN gave 294.35 eV.", "doubt": "Its energy was slow to settle, probably as electrons drifted into a level that the hole pulls down. So every functional's value may include some or all of that transfer, and a measured line may be split, or lie higher. ", "binding_energy_eV": {"r²SCAN": 294.72, "HSE06": 295.06, "PBEsol": 294.48}, "shifts": [{"from": "free tBuCOOH's C bonded to 2 O and C", "eV": {"r²SCAN": 0.13, "HSE06": 0.23, "PBEsol": -0.02}, "initial-state_part_in_r²SCAN_eV": 1.41, "final-state_part_in_r²SCAN_eV": -1.28}], "in_r²SCAN": {"bader_charge_without_and_with_the_hole_e": [1.57, 0.48], "species'_gain_of_bader_electrons_with_the_hole": 0.19, "correction_for_the_hole's_images_already_included_eV": 3.13}}, {"line": "O 1s", "atom": "O3", "which_is": "O in tBuCOOH, bonded to H and C", "atoms_like_it_with_itself": 1, "bond_lengths_ang": {"H": [1.03], "C": [1.31]}, "hydrogen_bonds": ["accepted from O, 2.19 Å from the H", "donated to O, 1.52 Å from the H"], "height_over_the_clean_face's_outermost_heavy_atom_ang": 0.0, "binding_energy_eV": {"r²SCAN": 539.14, "HSE06": 539.18, "PBEsol": 539.06}, "shifts": [{"from": "the substrate's own line", "eV": {"r²SCAN": 3.11, "HSE06": 3.19, "PBEsol": 3.02}, "initial-state_part_in_r²SCAN_eV": 2.63, "final-state_part_in_r²SCAN_eV": 0.48}, {"from": "free tBuCOOH's O bonded to H and C", "eV": {"r²SCAN": -0.68, "HSE06": -0.66, "PBEsol": -0.77}, "initial-state_part_in_r²SCAN_eV": 0.73, "final-state_part_in_r²SCAN_eV": -1.41}], "in_r²SCAN": {"bader_charge_without_and_with_the_hole_e": [-1.26, -0.75], "species'_gain_of_bader_electrons_with_the_hole": 0.13, "correction_for_the_hole's_images_already_included_eV": 3.08}}, {"line": "C 1s", "atom": "C4", "which_is": "C in tBuCOOH, bonded to 4 C", "atoms_like_it_with_itself": 1, "bond_lengths_ang": {"C": [1.51, 1.53, 1.54, 1.54]}, "height_over_the_clean_face's_outermost_heavy_atom_ang": 2.0, "binding_energy_eV": {"r²SCAN": 291.3, "HSE06": 291.42, "PBEsol": 291.33}, "shifts": [{"from": "free tBuCOOH's C bonded to 4 C", "eV": {"r²SCAN": 0.0, "HSE06": 0.03, "PBEsol": -0.08}, "initial-state_part_in_r²SCAN_eV": 0.72, "final-state_part_in_r²SCAN_eV": -0.72}], "in_r²SCAN": {"bader_charge_without_and_with_the_hole_e": [0.09, -1.0], "species'_gain_of_bader_electrons_with_the_hole": 0.08, "correction_for_the_hole's_images_already_included_eV": 3.31}}, {"line": "C 1s", "atom": "C5", "which_is": "C in tBuCOOH, bonded to 3 H and C", "atoms_like_it_with_itself": 3, "bond_lengths_ang": {"H": [1.09, 1.09, 1.09], "C": [1.54]}, "height_over_the_clean_face's_outermost_heavy_atom_ang": 2.3, "binding_energy_eV": {"r²SCAN": 290.41, "HSE06": 290.47, "PBEsol": 290.34}, "shifts": [{"from": "free tBuCOOH's C bonded to 3 H and C", "eV": {"HSE06": -0.24, "PBEsol": -0.36}, "initial-state_part_in_r²SCAN_eV": 0.46, "final-state_part_in_r²SCAN_eV": -0.73}], "in_r²SCAN": {"bader_charge_without_and_with_the_hole_e": [0.02, -1.1], "species'_gain_of_bader_electrons_with_the_hole": 0.07, "range_of_the_like_atoms'_initial-state_shifts_from_this_one_eV": [-0.11, 0.25], "correction_for_the_hole's_images_already_included_eV": 3.34}}, {"line": "Al 2p3/2", "atom": "Al6", "which_is": "surface Al bonded to 5 O, and to O of the species", "atoms_like_it_with_itself": 1, "bond_lengths_ang": {"O": [1.83, 1.85, 1.93, 1.99, 2.11], "species O": [1.93]}, "height_over_the_clean_face's_outermost_heavy_atom_ang": -1.9, "binding_energy_eV": {"r²SCAN": 80.01, "HSE06": 79.99, "PBEsol": 79.71}, "shifts": [{"from": "the substrate's own line", "eV": {"r²SCAN": 0.81, "HSE06": 0.84, "PBEsol": 0.77}, "initial-state_part_in_r²SCAN_eV": 0.7, "final-state_part_in_r²SCAN_eV": 0.11}], "in_r²SCAN": {"bader_charge_without_and_with_the_hole_e": [2.52, 2.97], "correction_for_the_hole's_images_already_included_eV": 2.84}}], "agreement_of_the_functionals": {"shifts_whose_sign_they_agree_on": 6, "shifts_whose_sign_they_disagree_on": 0, "other_shifts_within_0.1_eV_of_zero_in_one_or_more": 2, "their_mean_span": "0.13 eV, or 13% of the shifts' mean size"}, "clean_face's_top_atoms'_binding_energies_in_r²SCAN_eV": ["O bonded to H and 2 Al, 1.3 Å deep: 537.32", "O bonded to H and 2 Al, 2.4 Å deep: 537.54", "Al bonded to 5 O, 1.4 Å deep: 79.40", "Al bonded to 5 O, 3.2 Å deep: 79.84", "O bonded to H and Al, 0.0 Å deep: 536.31", "O bonded to H and Al, 0.5 Å deep: 537.19", "O bonded to H and 3 Al, 2.9 Å deep: 537.35", "Al bonded to 6 O, 2.8 Å deep: 79.67", "O bonded to 3 Al, 2.8 Å deep: 535.97", "O bonded to 3 Al, 2.8 Å deep: 536.76", "Al bonded to 4 O, 3.0 Å deep: 79.31", "O bonded to 2 Al, 2.5 Å deep: 535.84"], "structure": {"about": "In Å, with z along the outward normal. The atoms with lines are numbered, and the rest of the species and the slab's nearest atoms follow.", "cell_ang": [[10.363, 0.0, 0.0], [-0.074, 10.699, 0.0], [0.0, 0.0, 26.0]], "atoms": ["O1 0.00 0.00 0.00", "C2 -0.51 -0.95 0.62", "O3 -1.26 -1.83 0.02", "C4 -0.29 -1.14 2.10", "C5 0.12 -2.60 2.35", "Al6 0.55 0.12 -1.85", "C 0.79 -0.19 2.59", "C -1.63 -0.84 2.79", "H 1.04 -2.85 1.81", "H -0.67 -3.29 2.06", "H 0.30 -2.73 3.42", "H 0.94 -0.33 3.66", "H 1.74 -0.39 2.07", "H 0.52 0.85 2.41", "H -2.42 -1.51 2.45", "H -1.51 -0.98 3.87", "H -1.95 0.19 2.62", "H -1.34 -1.54 -0.96", "O -1.10 -0.89 -2.32", "O 1.55 -1.41 -1.86", "O 1.88 1.27 -1.30", "O -0.59 1.58 -2.38", "O 1.52 0.40 -3.70", "H -0.21 -3.71 -0.35", "H 1.61 2.11 -0.86", "O 2.96 -3.04 0.11", "Al -1.06 -2.22 -3.52", "Al -1.94 0.59 -2.91", "O -1.99 -3.63 -2.75", "Al 2.52 -1.17 -3.42", "Al 2.88 1.48 -2.81", "O 0.52 -4.00 -0.90", "H 3.67 -2.42 0.24", "Al -0.01 2.92 -3.35", "O 0.59 -2.41 -4.06", "Al 2.08 -3.04 -1.37", "O 3.82 -0.06 -2.71", "O 5.93 -1.80 -2.43", "O 1.73 3.10 -3.28"]}, "run_times": ["the ground state of a slab in VASP, in PBEsol and then r²SCAN and then HSE06, with its answer to a field (128 atoms): 1,017 s on 16 vCPUs (Intel Xeon).", "a core hole of a slab in VASP, in PBEsol and then r²SCAN and then HSE06, 6 runs (128 atoms): 379 to 1,325 s each on 16 vCPUs (AMD EPYC).", "a core hole of a slab in VASP, in r²SCAN and then HSE06 (128 atoms): 682 s on 16 vCPUs (AMD EPYC)."]}